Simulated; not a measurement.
{"formula": "Sc6CoCu5", "space_group": "Immm", "property": "orbital make-up of the electronic states", "method": {"name": "r²SCAN, with Löwdin's projections of the states", "program": "our DFT code", "known_error": "In our tests on 61 crystals, our DFT code and VASP agreed within 0.05 eV on a centre and 1 point on a share nine times in ten, but another choice of orbitals often changes a share by 10 to 60% of itself, and typically moves a centre by 0.1 eV, or by 0.3 for an early metal's d and 0.7 for a metal's p."}, "notes": ["Our DFT code projects the states on free atoms' orbitals, made orthogonal by Löwdin's method, and our own script averages over energy, so counts and shares are approximate.", "A shell's centre is the mean energy of the middle 80% of its filled states, over all its element's atoms, and its marks are the means around their 10% and 90% points. Its count includes its share of the bonds, so a formally empty shell has one too.", "Energies are from the Fermi level, and states are counted down to −12 eV, or −17 for Sc 3d. A shell may have gaps between its marks, so its centre is a mean and needn't be a level. Weight in a distant band can pull a mark far out, and the centre too.", "Densities of states are of both spins, and are converged to about 5%, except beside narrow peaks and in dips. Those at the Fermi level are averaged over about 0.1 eV, so beside a steep edge they take in its tail.", "The rest of the states lies in shells that aren't named, such as most elements' outer s, or in no orbital, as between the atoms. Most metals' empty p shells aren't projected on, so their neighbours' counts and shares take in part of that weight.", "The d shell of Sc is wide enough to take in part of the neighbours' states, so its weight in the filled states and at the Fermi level can be too high.", "The remaining notes are on the crystal's structure and ground state.", "r²SCAN puts the magnetic metals Cr, Fe and Co too low in energy beside many of their compounds, so one that has been made can seem unstable, most of all where that element is among its competing phases.", "r²SCAN can give a metal moments that are too large, or that the real one lacks, and can choose the wrong order."], "values": {"filled_shells": {"Sc 3d": {"electrons_per_atom": 2.0, "centre_eV": -1.87, "lower_mark_eV": -4.0, "upper_mark_eV": -0.3}, "Co 3d": {"electrons_per_atom": 7.9, "centre_eV": -1.93, "lower_mark_eV": -3.1, "upper_mark_eV": -1.0}, "Cu 3d": {"electrons_per_atom": 9.7, "centre_eV": -3.36, "lower_mark_eV": -3.8, "upper_mark_eV": -2.7}}, "states_at_the_fermi_level_per_eV_per_atom": 0.64, "mean_states_per_eV_per_atom_in_ranges_from_the_fermi_level": {"−1.5 to 0 eV": 0.71, "−0.3 to 0 eV": 0.67, "0 to 0.3 eV": 0.64, "0 to 1.5 eV": 0.75}, "shares_at_the_fermi_level_percent": {"Sc 3d": 57, "Cu 3d": 7, "Co 3d": 5, "the rest": 31}, "states_at_the_fermi_level_per_eV_per_atom_of_its_element": {"Sc 3d": 0.72, "Co 3d": 0.36, "Cu 3d": 0.11}}, "structure": {"cell": {"a": 4.551, "b": 6.465, "c": 13.666}, "sites": [["Sc", "4g", 0, 0.2443, 0], ["Sc", "8l", 0, 0.2532, 0.3356], ["Co", "2b", 0, 0.5, 0.5], ["Cu", "2c", 0.5, 0.5, 0], ["Cu", "4i", 0, 0, 0.1645], ["Cu", "4j", 0.5, 0, 0.3343]], "relaxed_in": "r²SCAN", "starting_structure": "a calculated one from the Alexandria database"}, "ground_state": {"method": "r²SCAN", "program": "our DFT code", "energy_above_hull_meV_per_atom": 11, "magnetic_order": "antiferromagnetic"}, "notes_on_the_results": {"notes": ["Within 1.5 eV of the Fermi level the density of states, per eV and atom and averaged over about 0.1 eV, is highest (1.43) at +0.85 eV. It stays above half of that from +0.48 to +1.03 eV. Within 1.5 eV of the Fermi level it is lowest (0.16) at +1.20 eV."]}, "run_times": {"this_property": ["Our DFT code, r²SCAN single point with density of states (24 atoms, 8×8×8 k-mesh, 15×15×15 k-mesh for the density of states, spin-polarised): 18 min on 16 vCPUs (AMD EPYC)."]}}